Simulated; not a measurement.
{"formula": "La(CN2)Cl", "space_group": "P2_1/m", "property": "point defect", "of": {"defect": "Si on N's site", "site": ["N", "2e", 0.5676, 0.25, 0.841]}, "method": {"name": "r²SCAN supercell at one k-point, searched from several starting structures in PBEsol, corrected for its size, and set against HSE06's band edges", "program": "VASP 6.6.1, with our DFT code for the band edges and the permittivity, and pydefect 0.10.1 for the correction", "known_error": "Twenty-four acceptors' levels were 0.26 eV from measured ones on average, and mostly too deep; formation energies were 0.5 eV off for Schottky and Frenkel pairs, nearly all in halides, and a like calculation of neutral oxygen vacancies was 0.8 eV off."}, "notes": ["The remaining notes are on the crystal's structure and ground state.", "The gap in r²SCAN is typically 20 to 30% too narrow, by our tests."], "caution": "Some of these results are doubtful; see the notes after them.", "structure": {"cell": {"a": 5.338, "b": 4.035, "c": 7.589, "beta": 100.43}, "sites": [["La", "2e", 0.1781, 0.25, 0.236], ["C", "2e", 0.3466, 0.25, 0.8588], ["N", "2e", 0.1225, 0.25, 0.881], ["N", "2e", 0.5676, 0.25, 0.841], ["Cl", "2e", 0.7445, 0.25, 0.4567]], "relaxed_in": "r²SCAN", "starting_structure": "a measured one from the Crystallography Open Database"}, "values": {"host_band_gap_eV": 4.66, "stable_charges": null, "transition_levels": [{"charges": "+3/+1", "above_valence_band_eV": null, "below_conduction_band_eV": null}, {"charges": "+1/0", "above_valence_band_eV": null, "below_conduction_band_eV": null}, {"charges": "0/-1", "above_valence_band_eV": 2.59, "below_conduction_band_eV": 2.07}], "formation_energy_with_fermi_level_at_valence_band_top_eV": {"+3": 0.05, "+2": 2.58, "+1": null, "0": 7.13, "-1": 9.73}, "formation_energy_with_fermi_level_in_mid_gap_eV": null, "growth_for_these_energies": {"chemical_potentials_from_elements_at_0_K_eV": {"Si": -2.21, "N": -0.72}, "in_equilibrium_with": ["elemental C", "solid La₂NCl₃ from the Materials Project", "solid La₃Si₆N₁₁ from the Materials Project", "solid La₂(CN₂)NCl from the Materials Project"]}, "unpaired_electrons": {"+3": 0, "+1": 0, "0": 1, "-1": 0}, "capture_of_a_carrier": {"charge_before": -1, "captures": "hole", "zero_phonon_line_eV": 2.59, "relaxation_energy_eV": 0.59, "mean_phonon_energy_meV": 96, "huang_rhys_factor": null, "classical_barrier_to_nonradiative_capture_eV": 1.69, "emission_peak_if_radiative_eV": 2.0, "emission_width_at_300_K_eV": 0.58}}, "ground_state": {"method": "r²SCAN", "program": "our DFT code", "energy_above_hull_meV_per_atom": 0, "magnetic_order": "none"}, "notes_on_the_results": {"notes": ["Charges from +3 to −1 were calculated, in a supercell of 60 atoms whose images lie 9.7 Å apart. There, at one mean-value k-point, away from Γ, VASP relaxed 16 defect structures with PBEsol, and then, with r²SCAN, the best at each charge that the defect held. A relaxation stops, often at its first step in the second functional, once it is predicted to gain under 4 meV more in the first or 8 meV in the second, and that gain is counted. One that runs out of steps may have up to 50 meV left. The size correction (after Kumagai and Oba) uses a static permittivity of 11.7 to 17.7 by axis. Of two sites it is on the one that is lowest at a charge of −1, by 0.32 eV in PBEsol. Its other charges were started only there, and on another site its levels may differ.", "Aligned by the mean electrostatic potential, HSE06's valence-band top lies 0.47 eV below r²SCAN's, and its conduction-band bottom 0.47 eV above r²SCAN's, whose gap is 3.72 eV with the supercell's settings. Unless it is said below, a deep level stays put while those edges move, so its depth changes by that edge's shift.", "At a charge of −1, it has 1 C at 1.67 Å, where N had 1 C at 1.21 Å, and lies 0.6 Å off the site. At a charge of 0, with one unpaired electron and 56% of the atoms' spin on one Si and one N, it has 1 C at 1.71 Å, where N had 1 C at 1.21 Å, and lies 0.8 Å off the site. At a charge of +3, it has 3 N at 1.80 to 1.91 Å and 1 C at 2.03 Å, where N had 1 C at 1.21 Å, and lies 1.1 Å off the site.", "At a charge of +1 it or the atoms near it can rearrange, but the best such structure that was found misses being stable by 0.29 eV where it comes nearest: it has 1 C at 1.73 Å, where N had 1 C at 1.21 Å, and lies 0.5 Å off the site.", "By these energies the crystal can't form from Cl₂ and N₂ at 1000 K and 1 bar (−1.20 eV for Cl and −1.03 eV for N), so the growth that needs the least of those gases is taken, whether or not it is the best.", "At a charge of −1 the defect can capture a hole from the valence-band top, which frees 2.59 eV. The atoms then move, by 2.4 amu^½ Å in mass-weighted distance, and give 0.59 eV to phonons, so the emission peaks at 2.00 eV. Of that relaxation, 0.29 eV is the correction for the cell's size, mostly for the ions' polarisation beyond it. The motion and its forces are only those within the cell. By the forces that set off that motion, the phonons' mean energy is 96 meV, and so the Huang–Rhys factor is 6.1. That makes the band 0.56 eV wide at half its height in the cold, and 0.58 eV at 300 K. The two states' parabolas cross 1.7 eV up, which is the classical barrier to capture without light. Any error in HSE06's gap passes into these energies. Stiff modes rule the phonons' mean energy, and far softer ones the atoms' motion, so that Huang–Rhys factor can't be trusted. The hole is taken from its band's edge, though by this method it first traps itself in this crystal, by 0.41 eV, which would lower the zero-phonon line by as much. In our tests in GaN, this method's emission peaks were 0.15 to 0.9 eV too low.", "Much of the conduction-band bottom lies on La, whose 4f levels r²SCAN misplaces, so the defect's levels are less sure than usual.", "The closed shell at a charge of +1 came out unstable beside a stable open one, from whose structure it wasn't started. So a lower form or spin of it may have been missed, and its energy and levels aren't settled. That charge may be the lowest in mid-gap, so the energy there isn't settled.", "These numbers aren't settled, and are only for information. The charges that came out stable are +3, 0 and −1. With the Fermi level at the valence-band top, the formation energy came out at 5.07 eV at a charge of +1. Counted from the valence-band top, the runs put the level (+3/0) at 2.36 eV. In mid-gap the formation energy came out at 7.04 eV.", "Only the nearest neighbours are listed, so longer bonds may be left out. HSE06 often makes so wide a gap too narrow, by a few tenths of an eV or, in the widest, by over 2 eV, so levels may lie further from one edge or both than is given, and one just inside the true gap may be missed. The edges' error also passes into the formation energies of charged states, and of those with a shallow or localised carrier."]}, "run_times": {"this_property": ["Our DFT code, r²SCAN single point (10 atoms, 60 k-points): 7 s on 4 vCPUs (Intel Xeon 6975P-C).", "Our DFT code, HSE06 single point with band energies (10 atoms, 36 k-points, bands at 3 k-points): 48 s on 16 vCPUs (Intel Xeon).", "Our DFT code, r²SCAN single point with band energies (10 atoms, 120 k-points, bands at 4 k-points): 4 s on 4 vCPUs (AMD EPYC).", "Our DFT code, r²SCAN DFPT Γ-point phonons, permittivity and Born charges with their ground state (10 atoms, 60 k-points, further k-points of its own for the field's response): 21 s on 16 vCPUs (AMD EPYC).", "pydefect, finite-size charge corrections, 18 runs: 2 to 4 s each on 4 vCPUs, summing to 39 s.", "Its runs, timed or not, include those on the perfect crystal, and any on an element, but not those behind its hull of competing phases."]}}